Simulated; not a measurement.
{"formula": "Zr4Nb2In3C3", "space_group": "C2/c", "property": "plasma frequency and Fermi velocity", "method": {"name": "r²SCAN", "program": "The DFT code and BoltzTraP2 26.3.1", "known_error": "In our tests on 28 metals, its plasma frequencies missed the measured ones by 13% in the median and were mostly too high, most of all in the magnets Fe and FeSn, at 1.7 and 2.6 times the measured."}, "notes": ["BoltzTraP2 interpolated the bands from 8408 irreducible k-points. The sums over the Fermi surface are at 300 K, without spin–orbit coupling. The plasma frequency is Drude's, unscreened. All electrons are taken to have one mean free path λ, which isn't calculated. Correlations that make electrons heavier are left out."], "values": {"plasma_frequency_eV": 2.24, "rms_fermi_velocity_1e5_m_per_s": 2.75, "resistivity_times_mean_free_path_1e-16_ohm_m2": 31.0, "lowest_plasma_frequency_eV": 1.82, "highest_plasma_frequency_eV": 2.51, "resistivity_times_mean_free_path_along_best_axis_1e-16_ohm_m2": 26.3, "resistivity_times_mean_free_path_along_worst_axis_1e-16_ohm_m2": 39.8}, "structure": {"cell": {"a": 9.906, "b": 5.725, "c": 15.1, "beta": 102.66}, "sites": [["Zr", "8f", 0.1124, 0.0792, 0.0863], ["Zr", "8f", 0.219, 0.0855, 0.4136], ["Nb", "8f", 0.06, 0.4148, 0.9238], ["In", "4e", 0, 0.8956, 0.25], ["In", "8f", 0.1563, 0.4267, 0.2488], ["C", "4c", 0.25, 0.25, 0], ["C", "8f", 0.0814, 0.2553, 0.5001]], "relaxed_in": "r²SCAN", "starting_structure": "a calculated one from the Open Quantum Materials Database"}, "ground_state": {"method": "r²SCAN", "program": "dft", "energy_above_hull_meV_per_atom": 0, "magnetic_order": "none"}, "notes_on_the_results": {"notes": ["The plasma frequency is 2.51 eV along b, 2.34 at 10° from a and 1.82 at 10° from the normal to the ab plane, with a root mean square of 2.24. On their own k-mesh, these sums have 0.44 states per eV and atom at the Fermi level.", "The resistivity times λ is 26.3 × 10⁻¹⁶ Ω m² along b, 29.6 at 11° from a and 39.8 at 11° from the normal to the ab plane, with a harmonic mean of 31.0."]}, "run_times": {"this_property": ["r²SCAN single point with band energies, 22 runs (24 atoms, 120 k-points): from 25 s (bands at 57 k-points) to 4.1 min (bands at 934 k-points) on 16 vCPUs (Intel Xeon), summing to 49 min.", "BoltzTraP2, band interpolation and Boltzmann transport, 5 runs (24 atoms, 8 bands): from 2 s (57 irreducible k-points) to 44 s (2,913 irreducible k-points) on 4 vCPUs (AMD EPYC), summing to 55 s.", "BoltzTraP2, band interpolation and Boltzmann transport (24 atoms, 8 bands, 8,408 irreducible k-points): 3.0 min on 32 vCPUs (Intel Xeon).", "Together these used 15 vCPU-hours."]}}